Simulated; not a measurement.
{"material": "amorphous SiO₂/largely crystalline HfO₂ with an oxide layer of 75% Tc and 25% Nb", "family": "dipole layers between amorphous silica and largely crystalline hafnia", "design": {"dopant": "Nb", "codopant": "Tc", "share": 75}, "added_cations_1e14_per_cm2": {"Nb": 1.81, "Tc": 5.44}, "method": "Learned potentials made this structure. NEP89 quenched the two films, and PET-MAD relaxed them, and then, with every mass set to 25 u, melted the middle of the stack at 5000 K, held it at 3200 K for 4.5 ps, cooled it to 1400 K in 9 ps and then to 100 K, and relaxed it. r²SCAN at 500 eV (PAW, Γ point, dipole correction) then relaxed it for up to 12 steps, towards 0.12 eV/Å. Atoms tagged 0 stayed where the potentials put them, and those tagged 2 moved as one body. The undoped stacks' and crystalline oxides' values were calculated beforehand in the DFT code, with the same PAW files. A threshold shift is the vacuum step of a blank, which is the same stack with a layer of HfO₂, less this stack's. In trials with Tc alone, no chain of bonds joined the silica to the hafnia in 8 of 11 cells. The shift of such a cell is that of two separate faces with the oxide between them, and not of a bonded gate stack.", "check_against_measurements": "This method missed its check: for six elements, differences between mean shifts were 0.32 V off, where 0.25 was allowed and predicting no change gives 0.44. That supports a large change's direction, and not its size. The other quantities are unchecked. No measured shift was compared for Nb. No measured shift was compared for Tc.", "limits": "There is no silicon channel, gate metal or fixed charge, and the layer was put at the interface by hand. The potentials have no explicit long-range electrostatics. PET-MAD's energies favour large dipoles more than r²SCAN's do, so it probably exaggerates differences between layers. The slab's free faces can set its gap. The melt's height is fixed by an assumed volume for each oxide, which the added thickness mostly repeats.", "note": "This is one small glass. Its step scatters from glass to glass by 0.6 to 1.2 V, depending on the layer, so only the mean of many is a prediction. A state's shares are as the DFT code divides it among the atoms, and another division would give other shares.", "zero_of_the_shifts": "The blank only adds HfO₂ to HfO₂, which should shift nothing, yet its vacuum step lies 0.26 ± 0.05 V from that of the stack with no layer, for an unknown cause. So the zero of these shifts is unsure by about that much, and those from the blank were mostly more negative than the measured ones.", "left_out_of_the_mean_because": "the gap was under 0.2 eV", "r2SCAN": {"vacuum_step_hafnia_less_silica_eV": -2.78, "slab_gap_eV": 0.018, "highest_filled_state_shares": {"O": 0.96, "Si": 0.04, "Hf": 0.0, "Tc": 0.0, "Nb": 0.0}, "lowest_empty_state_shares": {"O": 0.42, "Si": 0.0, "Hf": 0.04, "Tc": 0.53, "Nb": 0.0}, "threshold_shift_V": 1.352, "largest_force_left_eV_per_angstrom": 0.173, "dopants": {"Nb": {"effective_coordination_number": 5.43, "oxygen_bond_angstrom": 1.969, "share_of_its_oxygens_on_Si": 0.0, "share_of_its_oxygens_on_Hf": 0.92}, "Tc": {"effective_coordination_number": 4.03, "oxygen_bond_angstrom": 1.731, "share_of_its_oxygens_on_Si": 0.04, "share_of_its_oxygens_on_Hf": 0.5}}, "Si_O_Si_bridges": 47, "oxygens_on_one_Si": 2, "O_O_bonds": 0}, "structure_from_the_learned_potentials": {"cell_angstrom": [10.5, 10.5, 32.0], "elements": "O Si Si Si O O O Si O O O Si Si O Si O Si Si Si O Si O O Si O O O Si Si O O O O O Si O O Si O O Si O O O O Si O O Si O O O O Si O Si O O O Si Si O O Si O O O O O O O O O O O O O O O Hf O O O Hf O O O Hf O O Hf O Hf O O O O Hf O O O Hf O O Hf O O Hf Hf Hf O O O Hf O Hf O O O O O Hf Hf Hf Hf O O O Hf Hf O O Hf O O O Hf Hf Hf O Hf O O O O Tc Tc Tc O O O O O O O O O O O O O O O O O O Tc O O Nb O O O O Tc Nb O Tc", "tags": "0011110000011011100100011010011000111010011111001101010011111000110111101221211111121212122121112112222112212112212122121212211112221222112122211111111111111111111111111111111111", "positions_angstrom": [[3.377, 3.662, 6.016], [4.443, 4.417, 7.0], [7.575, 7.182, 8.631], [3.82, 1.154, 12.345], [8.365, 4.326, 11.814], [1.477, 6.408, 12.112], [4.053, 10.207, 8.465], [3.452, 9.07, 7.462], [10.32, 10.194, 5.83], [0.429, 7.787, 7.113], [9.6, 4.135, 7.328], [3.583, 8.871, 12.046], [4.857, 10.342, 9.871], [0.727, 4.237, 5.372], [4.834, 3.847, 12.608], [4.262, 1.058, 10.778], [0.857, 7.786, 11.465], [1.226, 7.245, 8.462], [0.24, 4.218, 8.446], [3.532, 4.785, 12.971], [5.361, 7.169, 6.944], [0.87, 9.965, 8.285], [9.397, 2.346, 5.339], [8.313, 7.889, 11.635], [0.83, 1.286, 10.075], [4.699, 8.564, 6.558], [8.236, 1.784, 11.037], [9.644, 3.925, 5.741], [10.428, 0.563, 8.96], [1.968, 8.943, 11.79], [9.144, 10.376, 9.637], [4.219, 6.012, 6.877], [7.773, 5.666, 7.972], [6.551, 6.678, 5.952], [1.372, 2.3, 11.201], [4.907, 3.729, 10.993], [9.902, 3.712, 9.751], [0.819, 9.331, 6.785], [4.655, 2.314, 13.146], [2.749, 7.837, 8.3], [1.814, 3.294, 6.219], [8.336, 8.342, 7.87], [2.269, 1.586, 12.32], [3.974, 10.157, 12.987], [6.129, 4.62, 13.174], [3.065, 6.069, 12.078], [6.019, 4.172, 6.608], [0.948, 5.666, 8.558], [7.876, 0.214, 10.561], [6.455, 0.157, 9.762], [9.992, 1.498, 7.706], [9.881, 8.008, 12.066], [1.41, 1.772, 5.809], [3.667, 4.202, 10.042], [2.364, 9.515, 6.334], [7.235, 5.285, 6.462], [3.875, 7.381, 12.624], [2.286, 3.433, 10.466], [0.654, 7.75, 9.881], [9.206, 3.13, 11.115], [7.635, 5.182, 12.974], [4.112, 3.984, 8.525], [5.928, 7.349, 8.472], [10.37, 1.303, 6.125], [7.969, 7.169, 10.231], [0.046, 2.826, 11.996], [1.483, 3.366, 7.817], [7.782, 9.461, 11.654], [4.509, 8.995, 10.721], [8.624, 9.228, 16.426], [3.425, 5.752, 10.512], [8.346, 4.826, 5.346], [1.258, 6.255, 19.169], [3.395, 5.307, 24.844], [10.394, 0.056, 24.84], [3.151, 6.127, 21.269], [6.894, 7.834, 24.653], [5.284, 3.902, 22.782], [4.855, 8.003, 15.467], [3.487, 2.58, 22.535], [6.8, 4.18, 20.415], [8.579, 1.629, 19.314], [8.54, 1.392, 22.863], [10.395, 3.833, 26.229], [1.485, 6.697, 23.106], [8.643, 2.539, 26.601], [1.852, 3.884, 22.437], [1.644, 1.17, 25.123], [8.876, 5.923, 18.75], [5.144, 7.792, 26.609], [3.395, 3.832, 26.226], [2.799, 8.763, 20.785], [5.146, 1.169, 25.123], [7.164, 9.661, 21.567], [4.921, 9.118, 22.497], [8.723, 3.977, 22.631], [3.393, 2.58, 24.64], [4.283, 4.013, 18.026], [3.489, 2.92, 16.363], [1.648, 4.979, 26.66], [3.394, 0.054, 24.837], [8.645, 6.425, 25.14], [1.644, 2.539, 26.594], [2.419, 4.013, 18.776], [10.466, 2.992, 22.434], [8.645, 10.236, 26.657], [10.395, 5.309, 24.848], [7.08, 2.927, 22.55], [10.394, 9.089, 26.236], [3.194, 7.773, 22.492], [1.698, 1.421, 23.018], [5.145, 2.538, 26.595], [10.387, 2.584, 24.642], [6.801, 5.967, 18.995], [5.145, 4.978, 26.659], [3.189, 9.512, 18.96], [10.386, 7.836, 24.654], [8.642, 7.793, 26.615], [3.742, 3.677, 20.821], [6.893, 2.582, 24.641], [6.734, 7.761, 17.954], [8.644, 1.172, 25.126], [6.739, 7.95, 22.504], [5.147, 6.421, 25.137], [6.896, 3.831, 26.228], [3.475, 0.903, 21.28], [5.08, 6.646, 22.974], [4.807, 5.65, 19.237], [8.68, 0.508, 20.922], [3.395, 9.087, 26.232], [6.897, 5.307, 24.845], [1.646, 10.234, 26.654], [7.002, 2.735, 18.946], [5.144, 10.234, 26.655], [1.642, 7.793, 26.607], [8.646, 4.98, 26.661], [5.032, 5.27, 21.332], [1.5, 0.052, 21.406], [6.895, 9.087, 26.235], [0.231, 4.11, 20.634], [1.645, 6.422, 25.137], [6.896, 0.054, 24.84], [3.392, 7.832, 24.652], [8.677, 7.401, 22.996], [1.534, 9.07, 22.896], [3.586, 7.151, 16.148], [8.511, 3.042, 15.18], [7.66, 9.297, 17.788], [10.051, 2.481, 14.877], [8.338, 4.738, 14.437], [2.285, 7.15, 15.093], [5.228, 1.362, 23.024], [6.578, 6.761, 20.9], [8.206, 2.89, 16.866], [6.47, 4.425, 17.786], [5.018, 9.967, 19.67], [1.057, 1.771, 17.201], [0.012, 7.458, 17.041], [8.636, 9.469, 19.206], [7.702, 6.787, 12.736], [7.441, 2.034, 14.385], [4.077, 5.512, 16.468], [1.617, 0.012, 19.393], [3.093, 7.912, 17.677], [3.359, 0.163, 17.186], [10.461, 6.922, 21.214], [10.483, 7.891, 22.552], [0.26, 4.763, 16.998], [10.023, 9.494, 21.69], [1.966, 4.669, 20.474], [6.694, 0.165, 17.601], [2.102, 0.977, 14.843], [6.679, 1.587, 20.924], [5.115, 2.341, 18.612], [2.485, 1.47, 16.391], [5.327, 0.145, 21.38], [0.007, 1.45, 21.133], [10.476, 6.084, 17.995]]}, "structure_after_r2SCAN": {"cell_angstrom": [10.5, 10.5, 32.0], "elements": "O Si Si Si O O O Si O O O Si Si O Si O Si Si Si O Si O O Si O O O Si Si O O O O O Si O O Si O O Si O O O O Si O O Si O O O O Si O Si O O O Si Si O O Si O O O O O O O O O O O O O O O Hf O O O Hf O O O Hf O O Hf O Hf O O O O Hf O O O Hf O O Hf O O Hf Hf Hf O O O Hf O Hf O O O O O Hf Hf Hf Hf O O O Hf Hf O O Hf O O O Hf Hf Hf O Hf O O O O Tc Tc Tc O O O O O O O O O O O O O O O O O O Tc O O Nb O O O O Tc Nb O Tc", "tags": "0011110000011011100100011010011000111010011111001101010011111000110111101221211111121212122121112112222112212112212122121212211112221222112122211111111111111111111111111111111111", "positions_angstrom": [[3.377, 3.662, 6.016], [4.443, 4.417, 7.0], [7.575, 7.194, 8.584], [3.815, 1.174, 12.341], [8.385, 4.37, 11.792], [1.487, 6.426, 12.133], [4.053, 10.207, 8.465], [3.452, 9.07, 7.462], [10.32, 10.194, 5.83], [0.429, 7.787, 7.113], [9.6, 4.135, 7.328], [3.579, 8.89, 12.052], [4.842, 10.361, 9.872], [0.727, 4.237, 5.372], [4.859, 3.862, 12.583], [4.216, 1.075, 10.764], [0.86, 7.792, 11.467], [1.226, 7.245, 8.462], [0.24, 4.218, 8.446], [3.564, 4.8, 12.961], [5.361, 7.169, 6.944], [0.87, 9.965, 8.285], [9.397, 2.346, 5.339], [8.32, 7.953, 11.574], [0.817, 1.274, 10.101], [4.699, 8.564, 6.558], [8.234, 1.817, 11.028], [9.644, 3.925, 5.741], [10.428, 0.563, 8.96], [1.965, 8.956, 11.789], [9.12, 10.39, 9.607], [4.219, 6.012, 6.877], [7.773, 5.666, 7.972], [6.551, 6.678, 5.952], [1.371, 2.294, 11.224], [4.932, 3.766, 10.97], [9.914, 3.716, 9.753], [0.819, 9.331, 6.785], [4.697, 2.325, 13.104], [2.749, 7.837, 8.3], [1.814, 3.294, 6.219], [8.288, 8.343, 7.747], [2.256, 1.592, 12.373], [3.971, 10.182, 12.987], [6.169, 4.611, 13.169], [3.078, 6.084, 12.079], [6.019, 4.172, 6.608], [0.948, 5.666, 8.558], [7.867, 0.26, 10.54], [6.435, 0.196, 9.767], [9.992, 1.498, 7.706], [9.875, 8.015, 12.058], [1.41, 1.772, 5.809], [3.664, 4.208, 10.041], [2.364, 9.515, 6.334], [7.235, 5.285, 6.462], [3.876, 7.401, 12.633], [2.301, 3.416, 10.489], [0.656, 7.749, 9.883], [9.213, 3.151, 11.111], [7.617, 5.27, 12.882], [4.112, 3.984, 8.525], [5.928, 7.349, 8.472], [10.37, 1.303, 6.125], [8.05, 7.258, 10.146], [0.041, 2.84, 12.007], [1.483, 3.366, 7.817], [7.789, 9.512, 11.633], [4.512, 9.018, 10.732], [9.175, 10.553, 16.803], [3.41, 5.759, 10.51], [8.346, 4.826, 5.346], [1.905, 7.901, 19.432], [3.986, 6.931, 25.127], [10.985, 1.68, 25.124], [3.767, 7.737, 21.509], [7.485, 9.458, 24.937], [5.883, 5.493, 23.068], [5.561, 9.81, 15.706], [4.069, 4.196, 22.82], [7.453, 5.716, 20.743], [9.174, 3.141, 19.554], [9.112, 2.996, 23.146], [10.986, 5.457, 26.513], [2.08, 8.266, 23.381], [9.234, 4.163, 26.884], [2.451, 5.502, 22.706], [2.236, 2.793, 25.407], [9.556, 7.894, 18.942], [5.735, 9.415, 26.892], [3.986, 5.455, 26.51], [3.403, 10.374, 21.058], [5.737, 2.792, 25.407], [7.742, 11.253, 21.912], [5.507, 10.686, 22.777], [9.347, 5.58, 22.9], [3.984, 4.204, 24.924], [4.981, 5.673, 18.208], [4.17, 4.571, 16.561], [2.24, 6.603, 26.944], [3.986, 1.677, 25.121], [9.236, 8.049, 25.424], [2.235, 4.163, 26.878], [3.14, 5.718, 18.989], [11.085, 4.592, 22.695], [9.236, 11.86, 26.941], [10.986, 6.933, 25.131], [7.696, 4.536, 22.808], [10.985, 10.712, 26.52], [3.779, 9.36, 22.754], [2.269, 3.039, 23.301], [5.736, 4.162, 26.879], [10.978, 4.208, 24.926], [7.538, 7.469, 19.363], [5.736, 6.602, 26.942], [3.776, 11.152, 19.223], [10.977, 9.459, 24.938], [9.233, 9.416, 26.899], [4.333, 5.273, 21.109], [7.484, 4.206, 24.924], [7.177, 9.256, 18.313], [9.235, 2.796, 25.41], [7.322, 9.525, 22.799], [5.738, 8.044, 25.42], [7.487, 5.455, 26.512], [4.052, 2.516, 21.597], [5.661, 8.239, 23.259], [5.522, 7.199, 19.521], [9.256, 2.08, 21.192], [3.986, 10.711, 26.516], [7.488, 6.931, 25.129], [2.237, 11.858, 26.938], [7.579, 4.236, 19.214], [5.735, 11.858, 26.939], [2.233, 9.416, 26.891], [9.238, 6.604, 26.945], [5.638, 6.856, 21.615], [2.1, 1.655, 21.689], [7.486, 10.71, 26.518], [0.881, 5.675, 20.842], [2.236, 8.045, 25.421], [7.487, 1.678, 25.124], [3.984, 9.456, 24.936], [9.291, 8.945, 23.265], [2.126, 10.661, 23.176], [4.388, 8.84, 16.398], [8.779, 3.623, 15.392], [8.162, 10.732, 18.12], [10.417, 3.343, 15.382], [8.416, 5.076, 14.348], [3.101, 8.71, 15.343], [5.817, 2.954, 23.302], [7.223, 8.304, 21.237], [8.254, 3.884, 17.009], [7.29, 5.967, 18.117], [5.584, 11.63, 19.966], [1.739, 3.541, 17.504], [0.903, 9.145, 17.207], [9.099, 10.991, 19.56], [7.604, 6.862, 12.604], [8.0, 2.283, 14.772], [5.017, 7.239, 16.706], [2.199, 1.63, 19.682], [3.808, 9.538, 17.928], [3.926, 1.814, 17.448], [11.163, 8.553, 21.467], [11.073, 9.488, 22.835], [0.824, 6.428, 17.301], [10.569, 11.06, 21.994], [2.601, 6.272, 20.706], [7.187, 1.569, 17.829], [2.655, 2.676, 15.106], [7.278, 3.151, 21.2], [5.675, 3.979, 18.873], [3.109, 3.157, 16.638], [5.921, 1.73, 21.694], [0.576, 3.018, 21.43], [11.171, 7.826, 18.204]]}, "run_times": ["melt and quench of 2 cells with the learned potential PET-MAD, 64 runs (178 atoms): 2,289 to 5,426 s each on 4 vCPUs (AMD EPYC, Intel Xeon).", "r²SCAN relaxation, 127 runs (178 atoms): 216 to 880 s each on 16 vCPUs (AMD EPYC, Intel Xeon).", "HSE06 single point, 4 runs (178 atoms): 954 to 1,669 s each on 16 vCPUs (AMD EPYC, Intel Xeon)."]}